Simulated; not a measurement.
{"formula": "LiSn2As2", "space_group": "R-3m", "property": "relaxed structure and ground state", "method": {"name": "r²SCAN", "program": "dft", "spin_orbit_shift_from": {"band gap": "r²SCAN+SOC", "formation energy": "r²SCAN+SOC"}, "in_general": "The crystal is relaxed with density functional theory in a plane-wave PAW code, using r²SCAN, a meta-GGA functional, with spin. DFT starts from a learned potential's guess (PET-MAD or PET-OMat) where that lies near the starting structure, and from the starting structure too where the guess goes far. A few collinear magnetic orders are tried wherever a moment survives, and the relaxation keeps the starting symmetry unless such an order lowers it. All this is at 0 K, for perfectly ordered crystals, without zero-point energy, spin–orbit coupling, a Hubbard U or long-range dispersion forces.", "caveats": ["Grey tin, the reference for Sn, really lies about 0.02 eV per atom below white tin, the metal (Mehl et al., arXiv:2010.07168), and r²SCAN makes that 0.13. So a metal's formation energy can be about 0.1 eV too high for each Sn atom, as our fit to measured intermetallics also finds, with a wide scatter. That changes its energy above competing phases only as far as elemental Sn is one of those competing phases.", "The real crystal has Sn in place of some of this Li. This is the ideal LiSn₂As₂."]}, "notes": ["Grey tin, the reference for Sn, really lies about 0.02 eV per atom below white tin, the metal (Mehl et al., arXiv:2010.07168), and r²SCAN makes that 0.13. So a metal's formation energy can be about 0.1 eV too high for each Sn atom, as our fit to measured intermetallics also finds, with a wide scatter. That changes its energy above competing phases only as far as elemental Sn is one of those competing phases."], "structure": {"cell": {"a": 4.002, "c": 25.71}, "sites": [["Li", "3a", 0, 0, 0], ["Sn", "6c", 0, 0, 0.2145], ["As", "6c", 0, 0, 0.3985]], "relaxed_in": "r²SCAN", "starting_structure": "a calculated one, made by putting other elements into a structure from the Materials Project or the Crystallography Open Database and relaxing it with the learned potential PET-OMat", "before_relaxation": {"space_group": "R-3m", "cell": {"a": 4.015, "c": 26.041}, "sites": [["Li", "3a", 0, 0, 0], ["Sn", "6c", 0, 0, 0.2144], ["As", "6c", 0, 0, 0.3977]]}}, "values": {"volume_Å3_per_atom": 23.77, "density_g_per_cm3": 5.51, "formation_energy_eV_per_atom": -0.29, "cohesive_energy_eV_per_atom": 3.06, "band_gap_eV": 0.0, "formation_energy_with_spin_orbit_eV_per_atom": -0.288, "band_gap_with_spin_orbit_eV": 0.0, "magnetic_order": "none"}, "notes_on_the_results": {"notes": ["Relaxed LiSn₂As₂: space group R-3m, 5 atoms in the primitive cell, 23.77 Å³ per atom, 5.51 g/cm³", "Neighbours: Li has 6 As at 2.85 Å [LiAs₆ octahedron]. Sn has 3 As at 2.69 Å and 3 Sn at 3.38 Å. As has 3 Sn at 2.69 Å and 3 Li at 2.85 Å. The shortest Li–Sn distance is 3.83 Å.", "The strongest bonds, judged by their lengths, form layers, and the shortest contact between those is Sn–Sn at 3.38 Å.", "Formation energy: −0.290 eV per atom, from bcc Li (space group Im-3m), grey Sn (space group Fd-3m) and black As (space group Cmce, not its usual form).", "Magnetism: no moments survive from a start with parallel spins.", "Band gap (r²SCAN): none, so it is a metal. The density of states at the Fermi level, averaged over about 0.1 eV, is 0.32 per eV per atom.", "In r²SCAN it is a metal with spin–orbit coupling and without it. The coupling hardly changes the density of states at the Fermi level.", "In r²SCAN the coupling raises the formation energy by 0.002 eV per atom, to −0.288."]}, "run_times": {"this_calculation": ["The learned potential PET-MAD, first guess at the structure, which DFT may not use (5 atoms): 10 s on 4 vCPUs (Intel Xeon).", "r²SCAN single point, 3 runs (5 atoms): from 4 s (100 k-points, spin-polarised) to 6 s (338 k-points, spin-polarised, light settings) on 4 vCPUs (AMD EPYC), summing to 15 s.", "r²SCAN relaxation (5 atoms, 392 k-points, 9 steps): 13 s on 4 vCPUs (AMD EPYC).", "r²SCAN relaxation (5 atoms, 800 k-points, 5 steps): 11 s on 16 vCPUs (Intel Xeon).", "r²SCAN single point with band energies (5 atoms, 400 k-points, bands at 213 k-points): 11 s on 4 vCPUs (AMD EPYC).", "r²SCAN single point with density of states (5 atoms, 196 k-points, 1,568-point k-mesh for the density of states): 7 s on 4 vCPUs (AMD EPYC).", "r²SCAN+SOC single point with density of states (5 atoms, 196 k-points, 1,568-point k-mesh for the density of states): 7 s on 16 vCPUs (AMD EPYC).", "Together these used 8.5 vCPU-minutes."]}}